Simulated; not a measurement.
{"what": "The passage of one Cs atom through monolayer 1H-WSe₂ with no defect.", "series": ["Metals through monolayer 1H-WSe₂ with no defect (the metal changes)", "Cs through openings in monolayer 1H-WSe₂ (the opening changes)", "Cs through sheets with no defect (the sheet changes)"], "method": "Plane-wave PAW DFT in our DFT code, with a smooth cutoff about 450 eV, Gaussian smearing of 0.01 eV, a dipole correction and a search for lower electronic states at each minimum and top. Structures, and every value that names no other method, are from r²SCAN+rVV10 on Γ alone, at its own lattice constant. The values of HSE06+rVV10, rev-vdW-DF2, RPBE are single points at those structures, and not their own minima or saddles. HSE06's rVV10 has our DFT code's own fitted damping. RPBE has no dispersion. Each value under energies includes the change that r²SCAN+rVV10 gave on a Γ-centred 3×3 k-mesh. The periodic cell is neutral, with one guest, and the sheet free-standing, with no substrate, metal film or field. Energies are static, with no zero-point or thermal terms, and with collinear spin and no spin–orbit coupling.", "search": "The learned potential PET-MAD-S 1.6 proposed the structures: it dropped the atom on up to ten spots of each face (or of one, where they're alike) and put it at 16 random places in the sheet, all within 2.5 Å of the cell's middle, and relaxed 5 ways through, of which 1 had its minima relaxed in DFT. The minima and tops given here were then relaxed in r²SCAN+rVV10, with every atom free and the cell fixed, the tops by a climbing elastic band. The atom was also dropped on any of the usual sites that those lacked in r²SCAN+rVV10 itself. The path is the lowest over all those hops, which may be joined through copies by symmetry. Hops that looked far lower than the highest weren't climbed. No path was tried on which the atom stays behind in place of one of the sheet's, so a lower route may exist. The landings and the path were chosen on the coarser k-mesh. In choosing the deepest minimum, one more within 0.15 eV of the lowest was also compared on the finer one.", "lab_check": "The barriers are unchecked, as we found no measured one for a metal's passage through a known opening. Against related measurements, mostly on supported sheets or bulk crystals, r²SCAN+rVV10 missed two of our marks. Taking a top under the free atom's energy plus 0.3 eV as passable, it gave 4 of 5 reported outcomes (3 of them inferred with DFT's help), but not the only one that was blocked, Au at bilayer silica. For K on graphene it gave a binding 46% (0.46 eV) stronger, and a height just over 7% lower, than those on graphite, against marks of 25% and 7%. It met our marks on 6 bond lengths in graphene's holes (1.2% off on average; 4 are EXAFS fits of N-doped carbon powders) and on adatoms' sites and magnetism (5 of 6 right, but not Co's site).", "known_errors": "The search can miss a lower path or minimum. A second one, with other random starts and twice the effort, moved 5 of 58 random cases' barriers by over 0.1 eV: one down by 0.4 eV (53%), and four up by 8 to 14%. Another learned potential led DFT to a barrier over 0.1 eV lower in 2 of 27 (by 4 to 5%), and to such a deeper minimum in 1 of 28 (by 7% of its binding). Cells about twice as large moved 10 barriers by 0.05 eV on average (1.5% of their mean, but 45% of the smallest), and their binding energies by up to 7%, though the cases that depend most on the k-mesh weren't among them. In 4 cases VASP, on the same structures, differed by up to 0.02 eV in the barrier (at most 8%) and up to 0.13 eV in the binding energy (29% of that one).", "definitions": "A minimum counts if the guest has pulled none of the sheet's atoms from its place, or else only where no other was found. A landing is the lowest such one that an atom dropped from that side relaxed into, which can lie within the sheet, or at which the proposed paths stopped at over 2.2 Å from the middle on that side, if the way from there has the same top. A barrier is the path's top over that landing, so it leaves out the energy to get away again afterwards. The binding energy is the free atom's and the empty sheet's, less that of the deepest minimum that counts, which needn't lie on the path. A height is over the sheet's middle plane, as that lies about the atom. The solid metal is bcc Cs.", "empty_sheet": {"cell": "W27Se54", "unstrained_lattice_constant_A": 3.299, "faces_are_alike": true, "widest_straight_channel_radius_to_the_nuclei_A": 1.9, "cell_moment_muB": {"r²SCAN+rVV10": 0.0, "HSE06+rVV10": 0.0, "rev-vdW-DF2": 0.0, "RPBE": 0.0}, "highest_filled_and_lowest_empty_level_from_the_upper_vacuum_eV": {"r²SCAN+rVV10": [-5.34, -3.64], "HSE06+rVV10": [-5.56, -3.5]}}, "free_atom_moment_muB": {"r²SCAN+rVV10": 1.0, "HSE06+rVV10": 1.0, "rev-vdW-DF2": 1.0, "RPBE": 1.0}, "energies": {"barrier_from_above_eV": {"r²SCAN+rVV10": 11.62, "HSE06+rVV10": 11.06, "rev-vdW-DF2": 11.1, "RPBE": 11.78}, "binding_energy_eV": {"r²SCAN+rVV10": 1.46, "HSE06+rVV10": 1.41, "rev-vdW-DF2": 1.12, "RPBE": 0.62}, "top_over_the_free_atom_eV": {"r²SCAN+rVV10": 10.16, "HSE06+rVV10": 9.64, "rev-vdW-DF2": 9.98, "RPBE": 11.15}, "deepest_minimum_over_the_solid_metal_eV": {"r²SCAN+rVV10": -0.68}, "top_over_the_solid_metal_eV": {"r²SCAN+rVV10": 10.94}}, "agreement": {"barrier_from_above": "The 4 functionals span 0.72 eV (6% of r²SCAN+rVV10's value), and agree on the sign.", "binding_energy": "The 4 functionals span 0.84 eV (58% of r²SCAN+rVV10's value), and agree on the sign.", "top_over_the_free_atom": "The 4 functionals span 1.51 eV (15% of r²SCAN+rVV10's value), and agree on the sign."}, "rates": {"about": "log₁₀ of the passages a second of an atom at the upper landing, by Arrhenius's law with an assumed, and not calculated, attempt frequency of 10¹³ per second. It leaves out getting away on the far side, and the atom's leaving by easier ways.", "at_100_C": {"r²SCAN+rVV10": -143.9, "HSE06+rVV10": -136.4, "rev-vdW-DF2": -136.9, "RPBE": -146.1, "spread_in_decades": 9.7}, "at_400_C": {"r²SCAN+rVV10": -74.0, "HSE06+rVV10": -69.8, "rev-vdW-DF2": -70.1, "RPBE": -75.2, "spread_in_decades": 5.4}}, "landing_from_above": {"height_A": 4.58, "nearest_neighbours_A": {"Se": [3.51, 3.51, 3.51]}, "guest_hirshfeld_moment_muB": 0.0, "guest_bader_charge_e": 0.89, "largest_move_of_a_sheet_atom_A": 0.03, "cell_moment_muB": {"r²SCAN+rVV10": 1.0, "HSE06+rVV10": 1.0, "rev-vdW-DF2": 1.0, "RPBE": 1.0}, "about_the_moments": "On the finer k-mesh r²SCAN+rVV10 gives the cell 0.31 μB, so these moments, and the splitting of any levels, come partly from the coarser one.", "highest_filled_and_lowest_empty_level_from_the_upper_vacuum_eV": {"r²SCAN+rVV10": [-2.55, -2.49], "HSE06+rVV10": [-2.6, -2.36]}}, "top_of_the_path": {"height_A": -0.0, "nearest_neighbours_A": {"W": [2.5, 3.0, 3.06, 3.46, 3.6], "Se": [2.83, 2.83, 3.16, 3.16, 3.21, 3.21, 3.65]}, "guest_hirshfeld_moment_muB": 0.09, "guest_bader_charge_e": 0.51, "sheet_bonds_opened": ["Se–W from 2.53 to 4.93 Å", "Se–W from 2.53 to 4.93 Å"], "sheet_bonds_made": ["Se–W from 4.16 to 2.59 Å", "Se–W from 4.16 to 2.59 Å"], "largest_move_of_a_sheet_atom_A": 1.77, "cell_moment_muB": {"r²SCAN+rVV10": 1.0, "HSE06+rVV10": 1.0, "rev-vdW-DF2": 1.0, "RPBE": 1.0}, "highest_filled_and_lowest_empty_level_from_the_upper_vacuum_eV": {"r²SCAN+rVV10": [-4.7, -4.3], "HSE06+rVV10": [-5.0, -4.25]}, "energy_of_bending_the_sheet_alone_eV": 8.56}, "path": {"about": "From above to below, in r²SCAN+rVV10, without the finer mesh. Energies count from the landing from above, and the images' include the smearing's entropy.", "steps": [{"minimum_eV": 0.0, "height_A": 4.58, "nearest_neighbours_A": {"Se": [3.51, 3.51, 3.51]}}, {"hop": "not climbed, as it looked far lower than the highest"}, {"minimum_eV": 0.03, "height_A": 4.6, "nearest_neighbours_A": {"Se": [3.52, 3.53, 3.53]}}, {"hop": "climbed", "top_eV": 11.64, "images_height_A": [4.6, 4.48, 3.73, 1.61, -0.0, -1.56, -3.73, -4.46, -4.6], "images_eV": [0.03, 0.28, 4.84, 10.34, 11.64, 10.41, 4.84, 0.31, 0.03], "images_cell_moment_muB": [1.0, 1.0, 1.0, 1.0, 1.0, 1.0, 1.0, 1.0, 1.0]}, {"minimum_eV": 0.03, "height_A": -4.6, "nearest_neighbours_A": {"Se": [3.52, 3.53, 3.53]}}, {"hop": "not climbed, as it looked far lower than the highest"}, {"minimum_eV": 0.0, "height_A": -4.58, "nearest_neighbours_A": {"Se": [3.51, 3.51, 3.51]}}]}, "structures": {"about": "Cartesian positions in Å, from r²SCAN+rVV10, of the guest and of 24 of the sheet's atoms about its way.", "cell": [[14.846, 8.572, 0.0], [-14.846, 8.572, 0.0], [0.0, 0.0, 17.0]], "empty": ["W 3.30 1.90 0.00", "W 0.00 1.90 0.00", "Se 1.65 0.95 1.67", "Se 1.65 0.95 -1.67", "Se 0.00 3.81 1.67", "Se 0.00 3.81 -1.67", "W -3.30 -3.81 0.00", "Se -1.65 -4.76 1.67", "Se -1.65 -4.76 -1.67", "W 0.00 -3.81 0.00", "Se 1.65 -4.76 1.67", "Se 1.65 -4.76 -1.67", "W -1.65 -0.95 0.00", "Se 0.00 -1.90 1.67", "Se 0.00 -1.90 -1.67", "W 1.65 -0.95 0.00", "Se 3.30 -1.90 1.67", "Se 3.30 -1.90 -1.67", "W -4.95 -0.95 0.00", "Se -3.30 -1.90 1.67", "Se -3.30 -1.90 -1.67", "W -3.30 1.90 0.00", "Se -1.65 0.95 1.67", "Se -1.65 0.95 -1.67"], "landing_from_above": ["Cs -1.65 -0.95 4.58", "W 3.30 1.91 0.00", "W 0.02 1.91 0.00", "Se 1.66 0.96 1.67", "Se 1.66 0.96 -1.67", "Se 0.00 3.82 1.66", "Se 0.00 3.81 -1.66", "W -3.30 -3.83 0.00", "Se -1.65 -4.77 1.67", "Se -1.65 -4.77 -1.67", "W 0.00 -3.83 0.00", "Se 1.65 -4.77 1.66", "Se 1.65 -4.77 -1.66", "W -1.65 -0.95 0.01", "Se 0.02 -1.92 1.65", "Se 0.00 -1.91 -1.65", "W 1.66 -0.94 0.00", "Se 3.31 -1.90 1.66", "Se 3.30 -1.90 -1.66", "W -4.96 -0.94 0.00", "Se -3.32 -1.92 1.65", "Se -3.30 -1.91 -1.65", "W -3.31 1.91 0.00", "Se -1.65 0.98 1.65", "Se -1.65 0.96 -1.65"], "top_of_the_path": ["Cs -0.97 -1.23 0.00", "W 3.25 1.82 0.00", "W -0.01 2.09 0.00", "Se 1.57 0.83 1.61", "Se 1.57 0.83 -1.61", "Se -0.03 3.93 1.69", "Se -0.03 3.93 -1.69", "W -3.42 -3.89 0.00", "Se -1.58 -4.67 1.62", "Se -1.58 -4.67 -1.62", "W 0.32 -4.01 0.00", "Se 1.90 -4.96 1.68", "Se 1.90 -4.96 -1.68", "W -3.18 -0.06 0.00", "Se 0.71 -2.34 1.99", "Se 0.71 -2.34 -1.99", "W 2.02 -1.18 0.00", "Se 3.60 -2.03 1.71", "Se 3.60 -2.03 -1.71", "W -5.42 -1.19 0.00", "Se -3.61 -1.98 1.67", "Se -3.61 -1.98 -1.67", "W -3.35 2.45 0.00", "Se -1.77 1.31 1.68", "Se -1.77 1.31 -1.68"]}, "run_times": ["relaxation with r²SCAN+rVV10 in our DFT code (3 atoms): 8 s on 8 vCPUs (AMD EPYC).", "starting structures, relaxed by the learned potential PET-MAD-S 1.6 (81 atoms): 38 s on 4 vCPUs (AMD EPYC).", "r²SCAN+rVV10 relaxations in our DFT code, with searches for lower electronic states, 7 runs (81 to 82 atoms): 138 to 1,559 s each on 16 vCPUs (AMD EPYC).", "a search for resting places and paths, by the learned potential PET-MAD-S 1.6 (82 atoms): 792 s on 8 vCPUs (Intel Xeon).", "r²SCAN+rVV10 climbing elastic band in our DFT code, with a search for lower electronic states at its top (82 atoms): 3,256 s on 16 vCPUs (AMD EPYC).", "single points in our DFT code, with searches for lower electronic states, by r²SCAN+rVV10, rev-vdW-DF2, RPBE, 5 runs (1 to 82 atoms): 65 to 3,711 s each on 16 vCPUs (AMD EPYC, AMD EPYC 9755).", "HSE06+rVV10 single point in our DFT code, started from r²SCAN+rVV10's, with searches for lower electronic states, 3 runs (1 to 82 atoms): 26 to 179 s each on one H200.", "single points in our DFT code, with searches for lower electronic states, by r²SCAN+rVV10 (81 atoms): 283 s on 16 vCPUs (AMD EPYC).", "HSE06+rVV10 single point in our DFT code, started from r²SCAN+rVV10's, with searches for lower electronic states (81 atoms): 42 s on one H100.", "r²SCAN+rVV10 relaxation of the solid metal in our DFT code (1 atoms): 25 s on 8 vCPUs (Intel Xeon)."]}